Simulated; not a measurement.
{"formula": "CaPd(BO3)2", "space_group": "R-3", "property": "Seebeck coefficient against doping and temperature", "of": {"carriers": "electrons"}, "method": {"name": "Boltzmann equation at a constant relaxation time, on HSE06's bands with spin–orbit coupling, as our own script fitted them to its levels and r²SCAN's", "program": "The DFT code and BoltzTraP2 26.3.1", "known_error": "In our only tests with gaps over 1 eV in r²SCAN, on three oxides and TiCoSb, whose gaps reach 2.2 eV, it fell short of all 14 measured coefficients, typically by a third."}, "notes": ["BoltzTraP2 interpolated the bands from 344 k-points that symmetry leaves distinct, and misses further points near the edges by about 1 meV.", "Each mass is that of one parabolic band with as many electrons and the same conductivity or Seebeck coefficient.", "The values without an axis are for grains of all orientations side by side.", "While one sign of carrier conducts, the coefficient depends on how the relaxation time changes with energy, and not on its length. The second set of values has scattering in proportion to the density of states, which in doped crystals missed measurements by more, nearly always falling short, and sometimes had the wrong sign.", "Doping only moves the Fermi level in the static crystal's bands, which is crude at 10²¹ per cm³. Phonon drag and polarons are left out, and whether the crystal can be so doped or so heated isn't calculated.", "The remaining notes are on the crystal's structure and ground state.", "In our tests on compounds of Rh, Ir, Pd, Pt or Au with oxygen or a halogen, the gap in r²SCAN was typically 30 to 50% narrower than HSE06's, which may itself be too wide."], "caution": "Some of these results are doubtful; see the notes after them.", "values": {"net_doping_per_cm3": [1e+18, 1e+19, 1e+20, 1e+21], "seebeck_coefficient_microvolt_per_K": {"300 K": [-750, -551, -354, -165], "600 K": [-815, -617, -418, -221], "900 K": [-844, -646, -447, -248]}, "seebeck_coefficient_with_scattering_by_density_of_states_microvolt_per_K": {"300 K": [-699, -500, -304, -118], "600 K": [-780, -582, -384, -191], "900 K": [-825, -627, -429, -233]}, "seebeck_coefficient_by_axis_microvolt_per_K": {"a": {"300 K": [-753, -555, -357, -169], "600 K": [-820, -622, -424, -226], "900 K": [-850, -651, -453, -254]}, "c": {"300 K": [-740, -542, -344, -156], "600 K": [-799, -600, -402, -203], "900 K": [-823, -625, -426, -226]}}, "conductivity_over_relaxation_time_1e18_per_ohm_m_s": {"300 K": [0.0092, 0.092, 0.91, 8.5], "600 K": [0.0067, 0.067, 0.66, 6.2], "900 K": [0.005, 0.05, 0.5, 4.7]}, "conductivity_over_relaxation_time_by_axis_1e18_per_ohm_m_s": {"a": {"300 K": [0.01, 0.1, 1.0, 9.6], "600 K": [0.0077, 0.077, 0.76, 7.2], "900 K": [0.0059, 0.059, 0.59, 5.6]}, "c": {"300 K": [0.0071, 0.071, 0.7, 6.3], "600 K": [0.0047, 0.047, 0.46, 4.2], "900 K": [0.0032, 0.032, 0.32, 3.0]}}, "fermi_level_above_the_conduction_band_bottom_eV": {"300 K": [-0.17, -0.11, -0.05, 0.03], "600 K": [-0.39, -0.27, -0.15, -0.02], "900 K": [-0.63, -0.45, -0.27, -0.09]}, "conductivity_mass_in_electron_masses": {"300 K": [3.1, 3.1, 3.1, 3.3], "600 K": [4.2, 4.2, 4.3, 4.5], "900 K": [5.6, 5.6, 5.6, 5.9]}, "seebeck_mass_in_electron_masses": {"300 K": [7.3, 7.3, 7.3, 7.0], "600 K": [6.0, 6.0, 6.0, 5.8], "900 K": [5.0, 5.0, 5.0, 4.8]}, "highest_power_factor_over_relaxation_time_1e10_W_per_m_K2_s": {"300 K": 23, "600 K": 30, "900 K": 29}, "doping_at_that_power_factor_per_cm3": {"300 K": 1e+21, "600 K": 1e+21, "900 K": 1e+21}, "seebeck_coefficient_at_that_power_factor_microvolt_per_K": {"300 K": -165, "600 K": -221, "900 K": -248}, "gap_of_these_bands_eV": 3.43}, "structure": {"cell": {"a": 4.777, "c": 16.016}, "sites": [["Ca", "3a", 0, 0, 0], ["Pd", "3b", 0, 0, 0.5], ["B", "6c", 0, 0, 0.2341], ["O", "18f", 0.0274, 0.2999, 0.2393]], "relaxed_in": "r²SCAN", "starting_structure": "a calculated one from the Open Quantum Materials Database"}, "ground_state": {"method": "r²SCAN", "program": "dft", "energy_above_hull_meV_per_atom": 20, "magnetic_order": "none"}, "notes_on_the_results": {"notes": ["The bands are r²SCAN's, corrected by a fit to HSE06's own levels at 50 k-points. Near the edges the fit misses a point that is left out of it by about 5 meV, on average.", "The bands have a gap of 3.43 eV, against a gap of 2.15 eV in r²SCAN with spin–orbit coupling.", "Within 0.3 eV of their bottom, the conduction bands have minima at the zone-boundary point k = (0, 0.5, 1) (3 valleys) and at a point near k = (0.28, 0.4, 0.67) (2 valleys, 0.25 eV higher). Here k is in the reciprocal axes of the conventional cell. Valleys with a barrier of under 15 meV between them count as one.", "The highest power factor is sought among the dopings of 10¹⁷ to 10²¹ per cm³ that give the coefficient the carriers' own sign, and leave the Fermi level within 0.5 eV of the gap. At 300, 600 and 900 K it is still rising at one of those limits."]}, "run_times": {"this_property": ["r²SCAN+SOC single point with band energies, 6 runs (10 atoms, 98 k-points): from 5 s (bands at 14 k-points) to 17 s (bands at 90 k-points) on 16 vCPUs, summing to 69 s.", "Gaussian-process model of a hybrid's correction to the bands, 3 runs: 1 s each on 4 vCPUs (AMD EPYC), summing to 3 s.", "HSE06+SOC single point with band energies, 2 runs (10 atoms, 4×4×4 k-mesh, light settings): 55 s (bands at 20 k-points) and 97 s (bands at 16 k-points) on 16 vCPUs.", "BoltzTraP2, band interpolation and Boltzmann transport (10 atoms, 8 bands, 344 irreducible k-points): 7 s on 4 vCPUs (AMD EPYC).", "BoltzTraP2, band interpolation and search for valleys (10 atoms, 8 bands, 344 irreducible k-points): 4 s on 4 vCPUs (AMD EPYC).", "Together these used 60 vCPU-minutes."]}}